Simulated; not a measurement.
{"formula": "Fe2SeS", "space_group": "P4mm", "property": "surface energy and band edges", "of": {"face": "(0 0 1)", "terminations": ["S, with 2 Fe at 1.23 Å beneath it as cut", "Se, with 2 Fe at 1.46 Å beneath it as cut"]}, "method": {"name": "r²SCAN+rVV10 on a slab", "program": "dft"}, "notes": ["The cut breaks no bond between nearest neighbours.", "The slab's two sides differ, so its energy and stress are their means, and any pair of numbers is in the order of the terminations.", "The slab is bare and stoichiometric. A learned potential (PET-OMat) chose its cut.", "The remaining notes are on the crystal's structure and ground state.", "In square sheets of Fe in tetrahedra, r²SCAN gives moments that are too large, and often a gap. Real crystals with such sheets are mostly metals, with smaller moments or, as in FeSe and LiFeAs, no magnetic order.", "r²SCAN+rVV10 can choose the wrong magnetic order, or give one to a crystal that really has none."], "caution": "Some of these results are doubtful; see the notes after them.", "structure": {"cell": {"a": 3.865, "c": 5.262}, "sites": [["Fe", "2c", 0.5, 0, 0], ["Se", "1a", 0, 0, 0.277], ["S", "1b", 0.5, 0.5, 0.7658]], "relaxed_in": "r²SCAN+rVV10", "starting_structure": "a calculated one from the Open Quantum Materials Database", "slab": {"atoms": 32, "thickness_A": 21.0, "surface_cell": {"a": 5.34, "b": 5.59, "gamma": 90.0}}}, "values": {"mean_surface_energy_J_per_m2": null, "ionisation_energy_eV": null, "electron_affinity_eV": null}, "ground_state": {"method": "r²SCAN+rVV10", "program": "dft", "energy_above_hull_meV_per_atom": 0, "magnetic_order": "antiferromagnetic"}, "notes_on_the_results": {"notes": ["As cut, the slab has an electric field inside, from a polar cut or from charge that passes between its sides, and it wasn't relaxed. Another termination of this face needn't have one. Such a field tilts a slab's levels, and makes its energy depend on its thickness. So its figures are unreliable, and none is given as a value.", "The remaining notes are on the crystal's structure and ground state.", "In its magnetic order, a distortion strains the crystal by up to 2.3%, which is averaged out in the structure that is given."], "on_the_method": {"known_error": "None applies, since it gives no value."}}, "run_times": {"this_property": ["The learned potential PET-OMat, first guess at the structure, which DFT may not use (8 atoms): 7 s on 4 vCPUs (AMD EPYC).", "The learned potential PET-OMat, screening and relaxations of candidate slabs (at most 96 atoms, 12 faces): 2.6 min on 16 vCPUs (AMD EPYC).", "r²SCAN+rVV10 single point (32 atoms, 36 k-points, spin-polarised, cell with vacuum): 31 s on 16 vCPUs (AMD EPYC).", "r²SCAN+rVV10 single point (8 atoms, 252 k-points, spin-polarised): 48 s on 4 vCPUs (AMD EPYC).", "r²SCAN+rVV10 single point with band energies, 2 runs (8 atoms, bands at 1 k-point, spin-polarised): 11 s (48 k-points) and 17 s (128 k-points) on 4 vCPUs (AMD EPYC).", "HSE06 single point with band energies (8 atoms, 48 k-points, bands at 5 k-points, spin-polarised): 33 s on 16 vCPUs (AMD EPYC).", "Together these used 64 vCPU-minutes."]}}